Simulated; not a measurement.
{"formula": "K2P2S6", "space_group": "Immm", "property": "refractive index and optical absorption", "method": {"name": "r²SCAN+rVV10 by independent particles, moved to HSE06's gap, without excitons, local fields, phonons or spin–orbit coupling", "program": "dft", "known_error": "In our tests on 54 crystals with direct gaps over 1.2 eV, it missed the refractive index measured below the gap by 3% on average, while Abbe numbers were about a quarter too high, and absorption near the edge was often only half the measured."}, "notes": ["Local fields, which are strong in a molecule or a molecular ion, would lower the index most along its bonds, and can halve the birefringence.", "The onsets share the error of HSE06's gap. In our tests on 150 semiconductors to which it gave 1 to 4 eV, HSE06 missed the measured gap by 0.3 eV on average, and was up to about 1 eV too narrow in ionic ones.", "Coordinates of k are in the reciprocal axes of the conventional cell.", "The remaining notes are on the crystal's structure and ground state.", "The gap in r²SCAN+rVV10 is typically 20 to 30% too narrow, by our tests."], "structure": {"cell": {"a": 6.828, "b": 8.12, "c": 9.082}, "sites": [["K", "4g", 0, 0.2581, 0], ["P", "4i", 0, 0, 0.3383], ["S", "4h", 0, 0.1926, 0.5], ["S", "8m", 0.2478, 0, 0.2267]], "relaxed_in": "r²SCAN+rVV10", "starting_structure": "a calculated one from the Materials Project"}, "values": {"refractive_index_at_long_wavelengths": 2.11, "electronic_permittivity": 4.44, "refractive_index_at_589_nm": 2.21, "refractive_index_at_589_nm_by_polarisation": {"along a": 2.3, "along b": 2.04, "along c": 2.27}, "birefringence_at_long_wavelengths": 0.208, "birefringence_at_589_nm": 0.259, "abbe_number": null, "onset_of_direct_absorption_at_1_per_μm_eV": 2.91, "onset_above_band_gap_eV": 0.28, "onset_of_direct_absorption_at_10_per_μm_eV": 3.57, "direct_absorption_at_589_nm_per_μm": 0, "efficiency_of_an_ideal_solar_cell_0.5_μm_thick_by_direct_absorption_percent": 6.0}, "ground_state": {"method": "r²SCAN+rVV10", "program": "dft", "energy_above_hull_meV_per_atom": 0, "magnetic_order": "none"}, "notes_on_the_results": {"notes": ["Every transition is moved up by 0.74 eV, which makes the least direct gap 2.65 eV, as in HSE06. That is also its band gap, to within 0.02 eV.", "The transition across r²SCAN+rVV10's least direct gap, at the zone-boundary point k = (0, 0.5, 0.5), is forbidden or nearly so: its Kane energy 2|p|²/m is under 0.01 eV. The first transition at that point whose mean Kane energy is 1 eV or more lies 0.99 eV higher.", "Some polarisation reaches 1 per μm at 2.86 eV, and at 3.23 eV all of them do, a spread of 0.37 eV. By axis, it is first reached at 2.86 eV along a, 3.12 eV along b and 3.23 eV along c.", "Up to 10 eV, the mean ε₂, smoothed, has peaks of 3.1 at 4.8 eV, 3.9 at 6.8 eV and 9.3 at 8.9 eV.", "The mean index rises by 0.0972 from 656 to 486 nm, for an Abbe number of 12.4, which doesn't count, since the crystal absorbs at or near those wavelengths.", "Sunlight (AM1.5G) offers 4.7 mA/cm² above the band gap of 2.63 eV, of which a film 500 nm thick on a mirror, with no reflection at its front, absorbs 2.8. With only the radiative loss of a perfect absorber with that gap, a film's efficiency would be 6.0%."]}, "run_times": {"this_property": ["HSE06 single point with band energies (10 atoms, 45 k-points, bands at 6 k-points): 15 s on 16 vCPUs (AMD EPYC).", "r²SCAN+rVV10 single point with independent-particle optics, 2 runs (10 atoms, 4×4×4 k-mesh): 11 s (1 k-point for the optics, 18 empty bands) and 70 s (47 empty bands) on 4 vCPUs (AMD EPYC).", "Together these used 9.4 vCPU-minutes."]}}